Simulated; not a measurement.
{"formula": "Sr2SiO4", "space_group": "Pnma", "property": "Bader charges", "method": {"name": "r²SCAN, with Bader's analysis of the density", "program": "our DFT code", "known_error": "In our tests on over 100 crystals, our DFT code's and VASP's mean charges of an element differed by 0.01 e in the median, and by about 0.3 e at most, in perchlorates, where our DFT code's match a calculation with all the electrons."}, "notes": ["A Bader charge is not an oxidation state: in a salt it's usually smaller, and in an alloy it also counts how the atoms share the space.", "Our own script averages the atoms' charges, and gives any maximum of the density on a bond between two like atoms of a non-metal or metalloid to those atoms.", "The remaining notes are on the crystal's structure and ground state.", "A real form can lie above another if it is made at high pressure or temperature. DFT can also misrank two forms, as r²SCAN puts rutile above anatase, and hcp Co above bcc.", "The gap in r²SCAN is typically 20 to 30% too narrow, by our tests."], "caution": "The crystal's structure or ground state is in some doubt; see the notes after the results.", "structure": {"cell": {"a": 7.076, "b": 5.601, "c": 9.82}, "sites": [["Sr", "4c", 0.0038, 0.25, 0.1965], ["Sr", "4c", 0.3449, 0.25, 0.9253], ["Si", "4c", 0.2788, 0.25, 0.5795], ["O", "4c", 0.0072, 0.25, 0.9259], ["O", "4c", 0.1844, 0.25, 0.426], ["O", "8d", 0.1982, 0.012, 0.6549]], "relaxed_in": "r²SCAN", "starting_structure": "a calculated one from the Materials Project"}, "values": {"mean_charges_e": {"Sr": 1.64, "Si": 3.29, "O": -1.64}, "mean_basin_volumes_Å3": {"Sr": 16.4, "Si": 2.7, "O": 15.4}}, "ground_state": {"method": "r²SCAN", "program": "our DFT code", "energy_above_hull_meV_per_atom": 6, "magnetic_order": "none"}, "notes_on_the_results": {"notes": ["The remaining notes are on the crystal's structure and ground state.", "The crystal lies 6 meV per atom above another structure of this formula, one from the Materials Project in space group P2_1/c."]}, "run_times": {"this_property": ["Our DFT code, r²SCAN single point with Bader charges (28 atoms, 96 k-points): 13 s on 16 vCPUs (Intel Xeon)."]}}